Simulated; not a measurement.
{"formula": "Sb5Se8", "space_group": "F-43m", "property": "phonon-limited electrical resistivity", "method": {"name": "An attempt at harmonic phonons and their coupling to the electrons by linear response in PBEsol, with spin–orbit coupling, and then at the Boltzmann equation, whose result our own script scales to the converged plasma energy", "program": "dft"}, "notes": ["The second relaxation and the linear response have no dispersion forces.", "The second relaxation has no spin–orbit coupling.", "It's in PBEsol since we don't run r²SCAN's linear response with spin–orbit coupling."], "caution": "Some of these results are doubtful; see the notes after them.", "structure": {"cell": {"a": 11.732}, "sites": [["Sb", "4a", 0, 0, 0], ["Sb", "16e", 0.3839, 0.3839, 0.3839], ["Se", "16e", 0.1276, 0.1276, 0.1276], ["Se", "16e", 0.619, 0.619, 0.619]], "relaxed_in": "r²SCAN+rVV10", "starting_structure": "a calculated one from the Alexandria database"}, "values": {"resistivity_300K_microohm_cm": null}, "ground_state": {"method": "r²SCAN+rVV10", "program": "dft", "energy_above_hull_meV_per_atom": 93, "magnetic_order": "none"}, "notes_on_the_results": {"notes": ["No value is given. It is a semimetal or a poor metal, with a plasma energy of 1.1 eV in PBEsol, whose few carriers depend too much on the functional and the mesh.", "Its electrons' mean free path would be only a few atomic spacings, where the Boltzmann equation fails. The run's numbers follow all the same. They may be far off.", "The DFT code relaxed the crystal again in PBEsol, where its volume is 0.9% smaller. Linear response gave its harmonic phonons and their coupling to the electrons, with spin–orbit coupling, on a mesh that stands for a supercell 12 Å wide. The electrons' smearing of 0.4 eV, with which the phonons were calculated, can hide a weak charge-density wave. For the sums over the Fermi surface, the phonons and their coupling were interpolated onto a much denser mesh.", "By the Boltzmann equation, phonons give a perfect crystal 2980 μΩ cm at 300 K.", "Carriers, in PBEsol: a plasma energy of 1.13 eV, 0.46 states per eV per atom at the Fermi level, and a root mean square speed of 0.18 × 10⁶ m/s. The density of states is averaged over much less than 0.1 eV, and a mean over that range differs from it.", "Scattering: λ = 3.31, and λ_tr = 3.56 with each collision counted by how much it turns the current. Half of λ_tr comes from phonons under 6.0 meV. The lifetime, by Drude's formula, is 1.28 fs.", "In μΩ cm, the resistivity is 1207 λ_tr over the square of the plasma energy in eV, times 0.99 for how fully 300 K excites the phonons, and times 0.90 for the rest: the current favours the states that scatter least, and the bands change within kT of the Fermi level. With only the temperature and the phonons' excitation changed, as in Ziman's formula, it rises by 0.337% per K at 300 K, and falls to 708 μΩ cm at 77 K, where that formula errs high. Half of the resistivity at 77 K comes from phonons under 5.7 meV.", "The mean free path, weighted by the current, is 0.290 nm. That is so short that a real crystal's resistivity would begin to saturate, below this value. A square wire 8 nm wide along an edge of the cubic cell would have 3065 μΩ cm, if its walls scatter every electron diffusely. Wires in other directions may differ: in our two tests on cubic metals, they gave up to 7% more in NiAl, and about twice as much in ReO₃.", "By Drude's formula, the resistivity is scaled from the plasma energy on the Fermi surface's mesh to the converged one. The mean free path isn't scaled, and its change with the mesh isn't given. With an eighth of the points on the mesh for the Fermi surface, the resistivity comes out 2% lower, and the wire's differs by 2%. The full mesh's density of states is within 3% of the converged one. The phonons' own mesh wasn't refined. At q = (0.5, 0.5, 0.5) in the reciprocal axes of the cell that is given, where a distortion would double the primitive cell, the phonons are merely interpolated, so an instability there could be missed. Correcting the interpolated phonons on a finer mesh of k-points moves λ by an estimated 39%, so it is rougher than usual.", "Its λ is over 1.3, and one so large is often overstated. In our test, three compounds with one got about two to three times the λ that measurements give. The resistivity rises with λ. The Fermi level lies on a narrow peak, where the density of states is 65% above its mean over about 0.2 eV either way. The smeared phonons don't feel that peak, and scattering would wash it out, so λ may be too high."], "on_the_method": {"known_error": "In our tests on 16 heavy metals it gave 0.6 to 1.3 times the measured resistivities, and typically 0.85 times. Those runs had passed the checks that this one failed."}}, "run_times": {"this_property": ["PBEsol single point, 2 runs (13 atoms): 5 s (3×3×3 k-mesh) and 16 s (6×6×6 k-mesh) on 4 vCPUs (Intel Xeon).", "PBEsol relaxation (13 atoms, 5×5×5 k-mesh, 6 steps): 25 s on 4 vCPUs (Intel Xeon).", "PBEsol+SOC DFPT electron–phonon coupling with its ground state, Boltzmann resistivity and Eliashberg equations (13 atoms, 108 k-points, 4-point q-mesh, 2,048-point fine k- and q-mesh): 60 min on 60 vCPUs (Intel Xeon).", "Together these used 60 vCPU-hours."]}}